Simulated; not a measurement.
{"formula": "CuSe6F2", "space_group": "P-1", "property": "band gap", "method": {"name": "HSE06, without phonons or spin–orbit coupling", "program": "dft", "known_error": "In our tests on 44 magnetic insulators of 3d metals, HSE06 missed the measured gap, mostly an edge of absorption, by 0.7 eV on average, and was usually too wide."}, "notes": ["Whether the gap is direct is judged in the zone of the magnetic cell, which is twice as large as the crystal's primitive cell and folds its bands.", "The remaining notes are on the crystal's structure and ground state.", "r²SCAN+rVV10 can choose the wrong magnetic order, or give one to a crystal that really has none."], "caution": "The crystal's structure or ground state is in some doubt; see the notes after the results.", "values": {"band_gap_eV": 1.56, "gap_type": "indirect", "least_direct_gap_eV": 1.71, "sizes_of_the_largest_moments_within_atomic_spheres_μB": {"Cu": 0.64}}, "structure": {"cell": {"a": 4.2, "b": 7.05, "c": 7.146, "alpha": 76.4, "beta": 104.73, "gamma": 96.57}, "sites": [["Cu", "1a", 0, 0, 0], ["Se", "2i", 0.2104, 0.7858, 0.5229], ["Se", "2i", -0.0128, 0.4238, 0.2229], ["Se", "2i", 0.203, 0.2753, 0.7567], ["F", "2i", 0.3572, 0.0581, 0.1886]], "relaxed_in": "r²SCAN+rVV10", "starting_structure": "a calculated one from the Alexandria database"}, "ground_state": {"method": "r²SCAN+rVV10", "program": "dft", "energy_above_hull_meV_per_atom": 111, "band_gap_eV": 0.58, "magnetic_order": "antiferromagnetic"}, "notes_on_the_results": {"notes": ["The remaining notes are on the crystal's structure and ground state.", "The crystal's relaxation moved far from the starting structure.", "Started from a learned potential's guess instead, DFT relaxes the crystal into another form, with space group C2/m and 21.99 Å³ per atom, which is 10 meV per atom lower, and which the energy above the hull doesn't count."]}, "run_times": {"this_property": ["HSE06 single point with band energies (18 atoms, 3×3×3 k-mesh, bands at 11 k-points, spin-polarised): 76 s on 16 vCPUs (AMD EPYC)."]}}